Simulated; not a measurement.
{"formula": "CaZr4(PO4)6", "space_group": "R-3", "property": "relaxed structure and formation energy", "method": {"name": "r²SCAN", "program": "dft", "known_error": "On oxides and halides in our tests, it missed measured formation enthalpies by 0.07 eV per atom and volumes by 1% on average. Its competing phases and elements may have used one too. Put on one zero, their energies agreed within 0.13 meV per atom in nine of ten, but about one magnetic run in fifty ended in another state."}, "notes": ["A learned potential took the relaxation's first steps, and DFT finished it. No distortion of lower symmetry was looked for, except any that an order of spins or orbitals brings, so the crystal may be unstable against one.", "The hull is built from a list of measured and predicted phases of these elements, in the same method. Most of those were relaxed by a learned potential and then loosely by DFT, which in a few left the potential's cell as it was.", "In our tests the cohesive energies of 22 transition metals missed by 0.4 eV per atom on average, and a compound carries its elements' errors in proportion.", "A label such as Zr1 counts that element's sites, in the structure's order.", "The formation energy is relative to fcc Ca, ω-Zr (lower in r²SCAN than its usual form), black P (measured enthalpies usually start from red P or else from white P, which lies higher) and O₂ molecules.", "Our list of phases has no other structure of this formula, so none was compared.", "The gap in r²SCAN is typically 20 to 30% too narrow, by our tests."], "values": {"formation_energy_eV_per_atom": -3.02, "energy_above_hull_meV_per_atom": 0, "cohesive_energy_eV_per_atom": 6.26, "band_gap_eV": 4.98, "gap_is_direct": false, "least_direct_gap_eV": 4.99, "density_g_per_cm3": 3.16, "volume_Å3_per_atom": 14.65, "magnetic_order": "none", "dimensions_of_bonding": 3, "is_polar": false, "nearest_neighbours_Å": {"P–O": 1.52, "Zr–O": 2.02, "Ca–O": 2.45}, "neighbours": {"Ca": "6 O at 2.45 Å", "Zr1 and Zr2": "6 O at 2.02 to 2.16 Å [ZrO₆ octahedron, angles 78 to 97°]", "P": "4 O (2 at 1.52, 1 at 1.54 and 1 at 1.55 Å)", "O1, O3 and O4": "1 P at 1.52 to 1.54 Å and 1 Zr at 2.02 to 2.10 Å (P–O–Zr 150 to 156°)", "O2": "1 P at 1.55 Å, 1 Zr at 2.16 Å (P–O–Zr 138°) and 1 Ca at 2.45 Å"}, "shortest_distances_of_other_pairs_Å": {"Ca–Zr": 3.36}, "lowest_mixture_of_other_formulas": [{"formula": "Zr2O(PO4)2", "space_group": "Cmce", "share_of_atoms": 0.371, "formation_energy_eV_per_atom": -3.089, "structure_is_from": "the Materials Project"}, {"formula": "CaZr(PO4)2", "space_group": "Pnma", "share_of_atoms": 0.343, "formation_energy_eV_per_atom": -3.069, "structure_is_from": "the Materials Project"}, {"formula": "ZrP2O7", "space_group": "P2_1/c", "share_of_atoms": 0.286, "formation_energy_eV_per_atom": -2.859, "structure_is_by_analogy": true}], "energy_above_that_mixture_meV_per_atom": -3}, "structure": {"cell": {"a": 8.857, "c": 22.641}, "sites": [["Ca", "3a", 0, 0, 0], ["Zr", "6c", 0, 0, 0.1485], ["Zr", "6c", 0, 0, 0.3613], ["P", "18f", 0.0109, 0.293, 0.7469], ["O", "18f", 0.0086, 0.1964, 0.8036], ["O", "18f", 0.0131, 0.8302, 0.917], ["O", "18f", 0.0406, 0.2132, 0.4096], ["O", "18f", 0.042, 0.2088, 0.6932]], "relaxed_in": "r²SCAN", "before_relaxation": {"source": "a calculated one from the Materials Project", "space_group": "R-3", "cell": {"a": 8.946, "c": 22.904}, "sites": [["Ca", "3a", 0, 0, 0], ["Zr", "6c", 0, 0, 0.1488], ["Zr", "6c", 0, 0, 0.3605], ["P", "18f", 0.0098, 0.2932, 0.7472], ["O", "18f", 0.0055, 0.1962, 0.8038], ["O", "18f", 0.0132, 0.8298, 0.9168], ["O", "18f", 0.0387, 0.2114, 0.4095], ["O", "18f", 0.0403, 0.2084, 0.6939]]}}, "notes_on_the_results": {"notes": ["Through its 6 O, Ca shares faces with 2 Zr, and corners with 6 P. Through its 6 O, Zr1 shares a face with 1 Ca, and corners with 6 P. Through its 6 O, Zr2 shares corners with 6 P. Through its 4 O, P shares corners with 1 Ca and 4 Zr.", "The relaxed crystal is itself among the listed phases, one from the Materials Project, and the Materials Project or the COD lists a sample in its space group.", "No moments survive from a start with parallel spins.", "The band gap is indirect, from Γ to the zone-boundary point k = (0, 0, 1.5). The least direct gap lies at the zone-boundary point k = (0, 0, 1.5). Here k is in the reciprocal axes of the conventional cell."]}, "run_times": {"relaxation_and_ground_state": ["The learned potential PET-MAD, first guess at the structure, which DFT may not use (35 atoms): 16 s on 4 vCPUs (AMD EPYC).", "r²SCAN single point, 2 runs (35 atoms): 9 s (25 k-points, spin-polarised) and 12 s (98 k-points) on 16 vCPUs (AMD EPYC).", "r²SCAN relaxation (35 atoms, 25 k-points, 6 steps): 13 s on 16 vCPUs (AMD EPYC).", "r²SCAN single point with band energies, 2 runs (35 atoms, 25 k-points): 9 s (bands at 14 k-points) and 16 s (bands at 43 k-points) on 16 vCPUs (AMD EPYC).", "Together these used 17 vCPU-minutes."]}}